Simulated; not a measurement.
{"formula": "Na4CaFe4(PO4)6", "space_group": "C2", "property": "relaxed structure and formation energy", "method": {"name": "r²SCAN+U (U = 2.5 eV on Fe)", "program": "dft", "known_error": "On oxides and halides with a U in our tests, it missed measured formation enthalpies by 0.03 eV per atom and volumes by 1% on average. Its competing phases and elements may have used any of our builds. Put on one zero, their energies agreed within 0.13 meV per atom in nine of ten, but about one magnetic run in fifty ended in another state."}, "notes": ["A learned potential took the relaxation's first steps, and DFT finished it. No distortion of lower symmetry was looked for, except any that an order of spins or orbitals brings, so the crystal may be unstable against one.", "The hull is built from a list of measured and predicted phases of these elements, in the same method. Most of those were relaxed by a learned potential and then loosely by DFT, which in a few left the potential's cell as it was.", "The energies of the metals with a U, and of O₂, F₂ and Cl₂, each have a shift that is fitted to measured formation enthalpies.", "A label such as Na1 counts that element's sites, in the structure's order.", "Our list of phases has no other structure of this formula, so none was compared.", "The relaxed crystal is itself among the listed phases, one from the Materials Project.", "Its gap is called direct or indirect in the zone of the magnetic cell, which is twice as large as the crystal's primitive cell and folds its bands.", "In our tests on oxides, the gap in r²SCAN with a U missed measured ones by 0.5 eV on average, and was about as often too wide as too narrow.", "r²SCAN+U can choose the wrong magnetic order, or give one to a crystal that really has none."], "structure": {"cell": {"a": 12.231, "b": 12.531, "c": 6.412, "beta": 113.89}, "sites": [["Na", "2a", 0, 0, 0], ["Na", "2a", 0, 0.2742, 0], ["Na", "4c", 0.0012, 0.7735, 0.2471], ["Ca", "2b", 0, 0.531, 0.5], ["Fe", "4c", 0.2201, 0.1155, 0.8878], ["Fe", "4c", 0.2298, 0.4262, 0.3921], ["P", "2a", 0, 0.5453, 0], ["P", "2b", 0, 0.9966, 0.5], ["P", "4c", 0.2466, 0.1668, 0.3861], ["P", "4c", 0.2469, 0.3727, 0.8844], ["O", "4c", 0.0529, 0.0656, 0.7155], ["O", "4c", 0.0554, 0.472, 0.2115], ["O", "4c", 0.0941, 0.6168, 0.9666], ["O", "4c", 0.0951, 0.9211, 0.4779], ["O", "4c", 0.1215, 0.6793, 0.5594], ["O", "4c", 0.1249, 0.8532, 0.0727], ["O", "4c", 0.1788, 0.1086, 0.1573], ["O", "4c", 0.1802, 0.4328, 0.655], ["O", "4c", 0.1797, 0.2674, 0.8778], ["O", "4c", 0.1857, 0.2761, 0.3671], ["O", "4c", 0.2364, 0.4451, 0.0754], ["O", "4c", 0.2338, 0.0979, 0.5788]], "relaxed_in": "r²SCAN+U (U = 2.5 eV on Fe)", "before_relaxation": {"source": "a calculated one from the Materials Project", "space_group": "C2", "cell": {"a": 12.33, "b": 12.656, "c": 6.49, "beta": 113.84}, "sites": [["Na", "2a", 0, 0, 0], ["Na", "2a", 0, 0.2734, 0], ["Na", "4c", 0.0002, 0.7705, 0.2472], ["Ca", "2b", 0, 0.5301, 0.5], ["Fe", "4c", 0.2202, 0.1118, 0.8848], ["Fe", "4c", 0.228, 0.4232, 0.392], ["P", "2a", 0, 0.5435, 0], ["P", "2b", 0, 0.9927, 0.5], ["P", "4c", 0.2457, 0.1641, 0.3832], ["P", "4c", 0.2467, 0.3699, 0.8846], ["O", "4c", 0.0531, 0.0621, 0.7141], ["O", "4c", 0.0529, 0.4705, 0.2116], ["O", "4c", 0.0954, 0.6157, 0.9737], ["O", "4c", 0.0957, 0.9176, 0.479], ["O", "4c", 0.1225, 0.6785, 0.5638], ["O", "4c", 0.1246, 0.8533, 0.0697], ["O", "4c", 0.1788, 0.1065, 0.155], ["O", "4c", 0.1796, 0.4298, 0.6555], ["O", "4c", 0.1808, 0.2637, 0.8747], ["O", "4c", 0.1831, 0.2723, 0.3675], ["O", "4c", 0.2333, 0.441, 0.0747], ["O", "4c", 0.2349, 0.0937, 0.5758]]}}, "values": {"formation_energy_eV_per_atom": -2.434, "energy_above_hull_meV_per_atom": 0, "band_gap_eV": 2.47, "gap_is_direct": true, "least_direct_gap_eV": 2.47, "density_g_per_cm3": 3.42, "volume_Å3_per_atom": 11.52, "magnetic_order": "antiferromagnetic", "kind_of_order_is_decided_in_this_method": true, "net_moment_μB_per_formula_unit": 0.0, "dimensions_of_bonding": 3, "is_polar": true, "nearest_neighbours_Å": {"P–O": 1.5, "Fe–O": 1.95, "Na–O": 2.24, "Ca–O": 2.31}, "neighbours": {"Na1": "8 O (6 at 2.31 to 2.42 and 2 at 2.97 Å) [2 more O at 3.52 Å]", "Na2": "8 O at 2.52 to 2.88 Å [4 more O at 3.40 to 3.47 Å]", "Na3": "6 O at 2.24 to 2.59 Å [2 more O at 3.10 to 3.17 Å]", "Ca": "8 O (6 at 2.31 to 2.36 and 2 at 2.94 Å)", "Fe1 and Fe2": "6 O at 1.95 to 2.19 Å [FeO₆ octahedron, uneven bonds, angles 78 to 107°]", "P1, P2, P3 and P4": "4 O at 1.50 to 1.57 Å", "O1 and O10": "1 P at 1.53 to 1.54 Å, 1 Fe at 1.95 to 1.99 Å (P–O–Fe 130 to 138°) and 1 Na at 2.32 to 2.52 Å", "O2": "1 P at 1.55 Å, 1 Fe at 2.05 Å (P–O–Fe 130°), 1 Ca at 2.33 Å and 1 Na at 2.77 Å", "O3": "1 P at 1.54 Å, 1 Fe at 2.08 Å (P–O–Fe 133°), 1 Na at 2.41 Å and 1 Ca at 2.94 Å", "O4 and O7": "1 P at 1.54 to 1.55 Å, 1 Fe at 1.96 to 1.99 Å (P–O–Fe 125 to 132°) and 2 Na (1 at 2.36 to 2.42 and 1 at 2.88 to 2.97 Å)", "O5": "1 P at 1.51 Å, 2 Na at 2.28 and 2.59 Å and 1 Ca at 2.31 Å", "O6": "1 P at 1.50 Å and 3 Na (1 at 2.24, 1 at 2.31 and 1 at 2.43 Å)", "O8": "1 P at 1.56 Å, 1 Fe at 2.01 Å (P–O–Fe 123°) and 1 Ca at 2.36 Å", "O9": "1 P at 1.55 Å, 1 Fe at 1.96 Å (P–O–Fe 135°) and 1 Na at 2.62 Å", "O11 and O12": "1 P at 1.57 Å and 2 Fe at 2.07 to 2.19 Å"}, "shortest_distances_of_other_pairs_Å": {"Na–Na": 3.16, "Fe–Fe": 3.18, "Na–P": 3.21, "Ca–P": 3.21, "Na–Fe": 3.38, "Ca–Fe": 3.42, "Na–Ca": 3.45}, "lowest_mixture_of_other_formulas": [{"formula": "Na3Fe3(PO4)4", "space_group": "C2/c", "share_of_atoms": 0.444, "formation_energy_eV_per_atom": -2.326, "structure_is_from": "the Materials Project"}, {"formula": "Na5Ca2Fe3(PO4)6", "space_group": "P1", "share_of_atoms": 0.342, "formation_energy_eV_per_atom": -2.556, "structure_is_from": "the Materials Project"}, {"formula": "NaCaFe3(PO4)4", "space_group": "Pbca", "share_of_atoms": 0.214, "formation_energy_eV_per_atom": -2.435, "structure_is_from": "the Materials Project"}], "energy_above_that_mixture_meV_per_atom": -6}, "notes_on_the_results": {"notes": ["Through its 8 O, Na1 shares faces with 2 Na, edges with 1 Na, 2 Fe and 2 P, and corners with 2 Fe and 4 P. Through its 8 O, Na2 shares edges with 1 Na, 4 Fe and 3 P, and corners with 2 Ca and 2 P. Through its 6 O, Na3 shares faces with 1 Na and 1 Ca, edges with 2 Na, and corners with 2 Fe and 6 P. Through its 8 O, Ca shares faces with 2 Na, edges with 2 Fe and 2 P, and corners with 2 Na, 2 Fe and 4 P. Through its 6 O, Fe1 shares edges with 2 Na and 1 Fe, and corners with 1 Na, 1 Ca and 6 P. Through its 6 O, Fe2 shares edges with 1 Na, 1 Ca and 1 Fe, and corners with 2 Na and 6 P. Through its 4 O, each P shares edges with 0 to 2 Na and 0 to 2 Ca, and corners with 2 to 4 Na, 0 to 1 Ca and 4 Fe.", "The formation energy is relative to bcc Na, fcc Ca, Fe's fitted energy, black P (measured enthalpies usually start from red P or else from white P, which lies higher) and O₂'s fitted energy.", "Occupations of the d shells' natural orbitals, out of 1 for each spin, with U = 2.5 eV on Fe: Fe1, majority 1.00 × 3, 0.99 × 2 and minority 0.23, 0.21, 0.10, 0.09, 0.07; Fe2, majority 1.00 × 3, 0.99 × 2 and minority 0.23, 0.22, 0.10, 0.09, 0.08."]}, "run_times": {"relaxation_and_ground_state": ["The learned potential PET-OMat, first guess at the structure, which DFT may not use (39 atoms): 17 s on 4 vCPUs (Intel Xeon).", "r²SCAN+U single point, 27 runs (spin-polarised): from 7 s (39 atoms, 18 k-points, light settings) to 3.7 min (78 atoms, 48 k-points) on 16 vCPUs, summing to 14 min.", "r²SCAN+U single point (39 atoms, 18 k-points, light settings): 35 s on 4 vCPUs (Intel Xeon).", "r²SCAN+U relaxation (39 atoms, 24 k-points, spin-polarised, 5 steps): 37 s on 16 vCPUs (Intel Xeon).", "r²SCAN+U single point with band energies, 2 runs (78 atoms, 48 k-points, spin-polarised): 8.6 min (bands at 46 k-points) and 9.4 min (bands at 83 k-points) on 16 vCPUs (Intel Xeon).", "Together these used 8.8 vCPU-hours."]}}